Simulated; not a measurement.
{"formula": "IrAs3", "space_group": "Im-3", "property": "the elastic constants, and the bulk, shear and Young's moduli, in a hybrid", "method": {"name": "small strains in a hybrid, starting from the crystal as relaxed in r²SCANh", "program": "dft", "run_in": "r²SCANh", "as_run": ["The DFT code strained the relaxed crystal in r²SCANh. Its stresses are corrected for a coarse k-mesh by runs of r²SCAN."], "in_general": "The crystal is strained slightly along each independent direction, in the hybrid that relaxed it and its own magnetic order. Each cell's atoms are relaxed on a coarse k-mesh, and r²SCAN's change of stress on a fine one corrects for that, except in a magnetic or correlated insulator, or where a strain nearly closes r²SCAN's gap. The moduli are Hill's means at 0 K. The DFT code relaxes the crystal and each strained cell's atoms, and gives the stresses. Our own scripts combine them and fit the constants.", "caveats": ["Those differ slightly, which adds to the error of any difference between the runs, and can by itself fail a check."]}, "notes": ["The DFT code strained the relaxed crystal in r²SCANh. Its stresses are corrected for a coarse k-mesh by runs of r²SCAN."], "structure": {"cell": {"a": 8.483}, "sites": [["Ir", "8c", 0.25, 0.25, 0.25], ["As", "24g", 0, 0.1449, 0.3482]], "relaxed_in": "r²SCANh", "starting_structure": "a measured one from the Crystallography Open Database"}, "values": {"bulk_modulus_in_GPa": 151, "shear_modulus_in_GPa": 103, "Young's_modulus_in_GPa": 251}, "notes_on_the_results": {"notes": ["Elastic constants in GPa (atoms relaxed under strains of about 1%): C₁₁ = 299, C₁₂ = 76.4, C₄₄ = 97.4.", "A polycrystal, by Hill's mean: bulk modulus 151 GPa, shear modulus 103 GPa, Young's modulus 251 GPa, Poisson's ratio 0.22.", "Held at the hybrid's lattice and not its own, and with its atoms relaxed, r²SCAN gives a bulk modulus of 151 GPa and a shear modulus of 99.0 GPa."]}, "run_times": {"this_calculation": ["r²SCAN relaxation in a fixed cell for the elastic constants, 3 runs (16 atoms, 8×8×8 k-mesh): from 17 s (3 steps) to 1.8 min (5 steps) on 16 vCPUs (AMD EPYC), summing to 3.7 min.", "r²SCANh relaxation in a fixed cell for the elastic constants, 2 runs (16 atoms, 2×2×2 k-mesh, 4 steps): 11 to 13 s each on 16 vCPUs (AMD EPYC).", "r²SCAN single point for the elastic constants, 2 runs (16 atoms, 2×2×2 k-mesh): 11 to 12 s each on 4 vCPUs (Intel Xeon).", "r²SCAN single point for the elastic constants, 2 runs (16 atoms, 8×8×8 k-mesh): 23 to 47 s each on 16 vCPUs.", "Together these used 86 vCPU-minutes."]}}